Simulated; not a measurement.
{"formula": "MgIn5Sn", "space_group": "P4/mmm", "property": "Bader charges", "method": {"name": "r²SCAN, with Bader's analysis of the density", "program": "our DFT code", "known_error": "In our tests on over 100 crystals, our DFT code's and VASP's mean charges of an element differed by 0.01 e in the median, and by about 0.3 e at most, in perchlorates, where our DFT code's match a calculation with all the electrons."}, "notes": ["Sites are numbered by element in the order of the structure's list, and are given only where an element's atoms differ by 0.05 e or more.", "A Bader charge is not an oxidation state: in a salt it's usually smaller, and in an alloy it also counts how the atoms share the space.", "Our own script averages the atoms' charges, and gives any maximum of the density on a bond between two like atoms of a non-metal or metalloid to those atoms.", "Electrons between the atoms, as in an electride, count as an atom's unless the density has a maximum there.", "The values leave out spin–orbit coupling.", "The remaining notes are on the crystal's structure and ground state.", "r²SCAN puts grey tin, the reference for Sn, about 0.1 eV per atom too far below white tin, the metal (against the real difference in Mehl et al., arXiv:2010.07168). So a metal's formation energy can be about 0.1 eV too high for each Sn atom, as our fit to measured intermetallics also finds, with a wide scatter. That changes its energy above the hull only where elemental Sn is a competing phase."], "values": {"mean_charges_e": {"Mg": 1.42, "In": -0.26, "Sn": -0.12}, "charges_of_unlike_sites_e": {"In1": -0.58, "In2": -0.18}, "mean_basin_volumes_Å3": {"Mg": 8.6, "In": 29.1, "Sn": 31.6}}, "structure": {"cell": {"a": 4.495, "c": 9.184}, "sites": [["Mg", "1a", 0, 0, 0], ["In", "1c", 0.5, 0.5, 0], ["In", "4i", 0, 0.5, 0.2606], ["Sn", "1b", 0, 0, 0.5]], "relaxed_in": "r²SCAN", "starting_structure": "a calculated one from the Alexandria database"}, "ground_state": {"method": "r²SCAN", "program": "our DFT code", "energy_above_hull_meV_per_atom": 77, "magnetic_order": "none"}, "run_times": {"this_property": ["Our DFT code, r²SCAN single point with Bader charges (7 atoms, 486 k-points): 17 s on 4 vCPUs (AMD EPYC)."]}}